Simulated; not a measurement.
{"fragment": "CH2CO", "formula": "C2H2O", "face": "Rh(211)", "about": "Part of a network of reactions for the thermal atomic layer deposition of Rh on itself. The slab was cut from the crystal at rev-vdW-DF2's lattice (a = 3.811 Å), and is 8.4 Å thick, with its lowest 50% of atoms held. It has (111) terraces three atoms wide, between (100) steps. In rev-vdW-DF2's tests of this slab with Cl, CO and an adatom, a finer k-mesh than the energies' moved an energy of adsorption by up to 0.02 eV (1.3%), a wider cell (where the site was the same) by 0.006 eV (0.4%), and more held layers by 0.03 eV (1.7%), where the percentages are of those energies' mean size. The clean slab has no moment in rev-vdW-DF2, but r²SCAN+rVV10 has a magnetic state that is 2 meV an atom lower, which isn't used.", "method": "Plane-wave PAW DFT. rev-vdW-DF2 made the structures and vibrations, from starts that learned potentials proposed, and r²SCAN+rVV10, optB88-vdW and RPBE are single points on those structures. optB88-vdW is close kin to rev-vdW-DF2, so their agreement shows little, and RPBE has no dispersion, so it binds large fragments too weakly. A star marks what is adsorbed. Each fragment is alone in its cell on a clean face, where a film that grows is crowded and rough. Energies are electronic, with no zero-point energy unless they say so. The slab is Rh72, with its lowest 36 atoms held, in a cell of 1.07 nm² by 25 Å, with a dipole correction. Its k-mesh is 2×2 shifted for structures and 3×3 for energies, which are extrapolated from a Gaussian smearing of 0.2 eV. Each energy had a search for lower electronic states. rev-vdW-DF2's also tested for a magnet, and the other methods have spin only where it found one. Free molecules and solids were relaxed in rev-vdW-DF2 too, in cells and meshes of their own, and each method has one cutoff for them and the slab. Atoms count as bonded within 1.22 times the sum of their covalent radii plus 0.1 Å, and hollows of different stacking aren't told apart. Wavenumbers are with the slab held still, so by the reduced mass the stretch of a bond to one of its atoms is too low, by up to about half where that atom is much the lighter.", "search": "The learned potential PET-MAD relaxed 112 starts, which were made by docking it at random sites. It then tried 64 changes to the lowest. Another learned potential relaxed 144 more starts. DFT relaxed 5 of the proposed structures.", "known_errors": ["Against 9 binding energies of H, O and small molecules on Ru, Rh and Ir, derived from measurements, the mean absolute error was 0.33 eV (29% of the mean size) in rev-vdW-DF2, 0.49 (43%) in r²SCAN+rVV10, 0.33 (29%) in optB88-vdW and 0.29 (25%) in RPBE. In rev-vdW-DF2, all of them were too strong. RPBE's error is mostly that of NH₃ and two alkanes, which it binds too weakly or not at all. In rev-vdW-DF2, 7 differences between them of over 0.2 eV (0.61 on average) were 25% off, and 100% had the right sign. So rev-vdW-DF2 missed our pass mark (0.2 eV and 25%, with differences under 50% off and 85% right in sign). Trends between faces are barely tested. No measured case had a halogen, a precursor or a large ligand, or was on Mo or a compound.", "A random 75 early fragments were searched again, about three times as hard and from another seed. In rev-vdW-DF2 that found a state over 0.1 eV lower (3% of a mean formation energy) in 6 of them, by at most 0.8 eV. The larger ones among them had had about 50 to 65 starts on PET-MAD, where later ones have 112."], "adsorption_energy_eV": {"reaction": "CH2CO(g) → CH2CO*", "rev-vdW-DF2": -2.1, "r²SCAN+rVV10": -2.48, "optB88-vdW": -1.99, "RPBE": -0.92, "range": "1.56 eV, 83% of their mean size (0.49 eV without RPBE)", "signs": "agree"}, "formation_energy_eV": {"reaction": "2 CH4(g) + H2O(g) → CH2CO* + 4 H2(g)", "rev-vdW-DF2": 1.76, "r²SCAN+rVV10": 1.81, "optB88-vdW": 1.79, "RPBE": 3.03, "range": "1.27 eV, 61% of their mean size (0.05 eV without RPBE)", "signs": "agree"}, "desorption": {"about": "Whole, by detailed balance with an ideal gas, assuming that every collision sticks with no barrier, on 15 sites a nm². It may react sooner. The adsorbate's atoms vibrate harmonically on a rigid slab, with imaginary modes and those under 50 cm⁻¹ raised to that, which understates the entropy of what is loosely bound.", "°C": [200, 300, 400], "rev-vdW-DF2_zero_point_change_on_adsorbing_eV": 0.06, "free_energy_of_adsorption_at_10_Pa_eV": {"rev-vdW-DF2": [-0.73, -0.44, -0.17], "r²SCAN+rVV10": [-1.1, -0.82, -0.54], "optB88-vdW": [-0.61, -0.33, -0.05], "RPBE": [0.46, 0.74, 1.02]}, "log10_rate_constant_per_s": {"rev-vdW-DF2": [-3.7, 0.1, 2.8], "r²SCAN+rVV10": [-7.6, -3.2, 0.0], "optB88-vdW": [-2.4, 1.2, 3.7], "RPBE": [9.0, 10.6, 11.7], "range": [16.6, 13.8, 11.7], "range_without_RPBE": [5.2, 4.4, 3.7]}}, "in_rev-vdW-DF2": {"bonded": "C to 1 Rh; C to 3 Rh; O to 2 Rh", "bonds_to_the_slab_Å": {"C1–Rh(s)": [2.07], "C4–Rh(s)": [2.09, 2.09, 2.52], "O5–Rh(s)": [2.1, 2.1]}, "own_bonds_Å": {"C1–H2": 1.1, "C1–H3": 1.1, "C1–C4": 1.48, "C4–O5": 1.36}, "bader_charge_e": -0.6, "bader_charges_e": {"C1": -0.1, "H2": 0.04, "H3": 0.04, "C4": 0.38, "O5": -0.96}, "work_function_eV": {"clean": 5.15, "with_it": 5.04}, "d_band_centre_of_the_bonded_atoms_when_clean_eV": -1.76, "largest_move_of_a_slab_atom_Å": 0.15, "wavenumbers_cm-1": "166 266 291 340 379 472 583 624 911 956 964 1106 1360 2931 2994", "poses_and_their_eV_above_it_on_the_structures_mesh": [["C to 1 Rh; C to 3 Rh; O to 2 Rh", 0.0], ["C to 1 Rh (×2); O to 1 Rh", 0.09], ["C to 1 Rh; C to 2 Rh; O to 1 Rh", 0.17], ["C to 1 Rh (×2)", 0.18], ["C to 1 Rh; C to 3 Rh; O to 1 Rh", 0.21]], "structure_Å": "C1 0.00 0.00 1.14; H2 0.82 -0.45 1.73; H3 -0.60 0.71 1.74; C4 -0.81 -0.98 0.39; O5 -1.54 -1.88 1.11; Rh(s) 0.64 0.80 -0.66; Rh(s) -1.82 -0.13 -1.22; Rh(s) 0.23 -1.81 -1.23; Rh(s) -1.16 -3.65 0.06; Rh(s) -3.35 -1.86 0.06"}, "run_times": ["a search for a fragment's poses with the learned potential PET-MAD (77 atoms): 474 s on 16 vCPUs (Intel Xeon).", "relaxations with a learned potential, and not DFT (77 atoms): 32 s on one shared H100.", "rev-vdW-DF2 relaxation of a slab, 6 runs (72 to 77 atoms): 34 to 211 s each on 16 vCPUs (AMD EPYC, Intel Xeon).", "rev-vdW-DF2 single point on a slab, with a search for lower electronic states, 4 runs (72 to 77 atoms): 25 to 640 s each on 16 vCPUs (AMD EPYC, Intel Xeon).", "r²SCAN+rVV10 single point on a slab, with a search for lower electronic states, 2 runs (72 to 77 atoms): 122 to 165 s each on 16 vCPUs (AMD EPYC).", "optB88-vdW single point on a slab, with a search for lower electronic states, 2 runs (72 to 77 atoms): 38 to 63 s each on 16 vCPUs (AMD EPYC).", "RPBE single point on a slab, with a search for lower electronic states, 2 runs (72 to 77 atoms): 29 to 184 s each on 16 vCPUs (AMD EPYC, Intel Xeon).", "rev-vdW-DF2 force constants of an adsorbate by finite differences in the DFT code (77 atoms): 2,175 s on 16 vCPUs (Intel Xeon)."]}